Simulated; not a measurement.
{"formula": "PuSnOSe2", "space_group": "P4/nmm", "property": "Mössbauer parameters", "of": {"nucleus": "119Sn"}, "method": {"name": "r²SCAN+rVV10", "program": "dft", "known_error": "In our tests its isomer shifts missed 27 measured ones by 0.12 mm/s on average, and its splittings were typically a quarter off, and too large for tin(II)."}, "notes": ["The parameters are for atoms at rest. Velocities are for the γ ray of 23.87 keV. The splitting has the sign of eQVzz, for the excited level's tabulated quadrupole moment Q of −132 mb (Stone, IAEA, INDC(NDS)-0833, 2021).", "The hyperfine field rests on the calculated magnetic order, leaves out its orbital and dipolar parts, and isn't given as a value. At Sb in Pd₂MnSb it was 15% too large (Phys. Rev. C 13, OSTI 7362589).", "The isomer shift is against CaSnO₃ or SnO₂, from the density at the nucleus by a straight line that is fitted to the measured shifts of 27 sites. How well it ranks similar crystals hasn't been tested.", "Spin–orbit coupling is left out, which can move the gradients at and beside Pu and Sn. In our tests it moved some heavy elements' by next to nothing, and Bi's in Bi₂Se₃ by over half.", "The gradients are those of the magnetic state, whose order, uneven filling of the orbitals or slight distortion can give a site a gradient or an asymmetry that the structure's symmetry forbids.", "The remaining notes are on the crystal's structure and ground state.", "One compound that might be among its lowest competing phases, Pu₃O₃Se₂ (structure by analogy, space group Pnma, with 32 atoms in its primitive cell), went uncalculated, so the energy above the hull may be too low.", "A partly filled 5f shell has several states in r²SCAN, and a calculation can end in one that is up to 0.1 eV per atom above the lowest, with another gap and another ranking of the magnetic orders.", "r²SCAN puts the filled 5f levels of plutonium too high and the empty ones too low, which can close a gap, and then makes its magnetic order unreliable.", "r²SCAN+rVV10 can give a metal moments that are too large, or that the real one lacks, and can choose the wrong order."], "caution": "The crystal's structure or ground state is in some doubt; see the notes after the results.", "structure": {"origin_choice": 2, "cell": {"a": 3.962, "c": 13.986}, "sites": [["Pu", "2c", 0.25, 0.25, 0.0877], ["Sn", "2c", 0.25, 0.25, 0.6219], ["O", "2a", 0.75, 0.25, 0], ["Se", "2c", 0.25, 0.25, 0.3913], ["Se", "2c", 0.25, 0.25, 0.8149]], "relaxed_in": "r²SCAN+rVV10", "starting_structure": "a calculated one from the Alexandria database"}, "values": {"sites": {"Sn": {"isomer_shift_mm_per_s": 2.98, "quadrupole_splitting_mm_per_s": 0.05, "contact_hyperfine_field_T": null}}}, "ground_state": {"method": "r²SCAN+rVV10", "program": "dft", "energy_above_hull_meV_per_atom": 0, "magnetic_order": "ferromagnetic", "kind_of_order_is_decided_in_this_method": false}, "notes_on_the_results": {"notes": ["At Sn, a coarser mesh of k-points changes the quadrupole splitting by 0.02 mm/s.", "So its gradient, in 10²¹ V/m², isn't given as a value: Vzz = −0.54 at right angles to c (towards a neighbouring Se) and η = 0.28.", "At Sn the calculation gives a contact hyperfine field of −0.3 T, counted as positive along the crystal's net spin moment.", "By Löwdin's projections, Sn's valence shell holds 1.67 s and 1.90 p electrons, of which the p orbital along the axis of Vzz holds 0.63 electrons, and the two across it 0.63 each on average. These counts move charge from anions to cations, so they compare only between sites with like neighbours, and to about 0.03 electron. In our tests an imbalance of under 0.2 electron followed the gradient poorly. In a few test crystals an s electron was worth about +3.6 mm/s of shift, and a p electron −0.4.", "The remaining notes are on the crystal's structure and ground state.", "The ground state's moments on plutonium are the spins alone, without the orbital moments that spin–orbit coupling brings. The real moments on plutonium, and their order, may be quite different, or they may vanish.", "The magnetic order is undecided, since an order that lay near or below parallel spins in rougher runs has no final run on this structure.", "A distortion to a lower symmetry shifts atoms by up to 0.01 Å, which is averaged out in the structure that is given."]}, "run_times": {"this_property": ["r²SCAN+rVV10 single point with electric field gradients, 2 runs (40 atoms, spin-polarised): 5.0 min (64 k-points) and 9.8 min (135 k-points) on 16 vCPUs (Intel Xeon).", "r²SCAN+rVV10 single point (40 atoms, 128 k-points, spin-polarised): 12 min on 16 vCPUs (Intel Xeon).", "Together these used 7.3 vCPU-hours."]}}